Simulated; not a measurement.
{"formula": "Rb2Sn3Br8", "space_group": "C2/m", "property": "relaxed structure and formation energy", "method": {"name": "r²SCAN+rVV10", "program": "dft", "known_error": "On compounds with a large volume per atom in our tests, it missed measured formation enthalpies by 0.06 eV per atom and volumes by 1.7% on average. Its competing phases and elements may have used any of our builds. Put on one zero, their energies agreed within 0.13 meV per atom in nine of ten, but about one magnetic run in fifty ended in another state."}, "notes": ["A learned potential took the relaxation's first steps, and DFT finished it. No distortion of lower symmetry was looked for, except any that an order of spins or orbitals brings, so the crystal may be unstable against one.", "The values with spin–orbit coupling rest on a further run, with no atom moved. All the others leave it out.", "The hull is built from a list of measured and predicted phases of these elements, in the same method. Most of those were relaxed by a learned potential and then loosely by DFT, which in a few left the potential's cell as it was.", "A label such as Sn1 counts that element's sites, in the structure's order.", "The formation energy is relative to bcc Rb, grey Sn and solid Br₂.", "Our list of phases has no other structure of this formula, so none was compared.", "The gap of a halide in r²SCAN+rVV10 is typically 25 to 35% too narrow, by our tests."], "structure": {"cell": {"a": 16.364, "b": 8.265, "c": 7.73, "beta": 107.7}, "sites": [["Rb", "4i", 0.2613, 0, 0.8147], ["Sn", "2a", 0, 0, 0], ["Sn", "4h", 0, 0.2465, 0.5], ["Br", "4i", 0.1239, 0, 0.3768], ["Br", "4i", 0.393, 0, 0.5527], ["Br", "8j", 0.1056, 0.2471, 0.8858]], "relaxed_in": "r²SCAN+rVV10", "before_relaxation": {"source": "a calculated one from the Alexandria database", "space_group": "C2/m", "cell": {"a": 16.743, "b": 8.911, "c": 7.739, "beta": 108.42}, "sites": [["Rb", "4i", 0.2667, 0, 0.832], ["Sn", "2a", 0, 0, 0], ["Sn", "4h", 0, 0.2574, 0.5], ["Br", "4i", 0.1078, 0, 0.3996], ["Br", "4i", 0.3903, 0, 0.5455], ["Br", "8j", 0.1068, 0.2318, 0.8921]]}}, "values": {"formation_energy_eV_per_atom": -1.159, "energy_above_hull_meV_per_atom": 69, "cohesive_energy_eV_per_atom": 3.0, "band_gap_eV": 2.79, "gap_is_direct": false, "least_direct_gap_eV": 2.9, "density_g_per_cm3": 3.89, "volume_Å3_per_atom": 38.31, "magnetic_order": "none", "formation_energy_with_spin_orbit_eV_per_atom": -1.15, "band_gap_with_spin_orbit_eV": 2.73, "least_direct_gap_with_spin_orbit_eV": 2.83, "dimensions_of_bonding": 3, "is_polar": false, "nearest_neighbours_Å": {"Sn–Br": 2.84, "Rb–Br": 3.38}, "neighbours": {"Rb": "6 Br (3 at 3.38, 2 at 3.44 and 1 at 3.45 Å) [RbBr₆ trigonal prism]", "Sn1": "6 Br (4 at 2.98 and 2 at 3.00 Å) [SnBr₆ octahedron, angles 87 to 93°]", "Sn2": "6 Br (2 at 2.84, 2 at 2.96 and 2 at 3.22 Å) [SnBr₆ octahedron, uneven bonds, angles 85 to 101°]", "Br1": "3 Sn (1 at 3.00 and 2 at 3.22 Å) and 1 Rb at 3.45 Å", "Br2": "2 Sn at 2.84 Å (95° apart) and 1 Rb at 3.38 Å", "Br3": "2 Sn at 2.96 and 2.98 Å (95° apart) and 2 Rb at 3.38 and 3.44 Å"}, "lowest_mixture_of_other_formulas": [{"formula": "RbSn2Br5", "space_group": "I4/mcm", "share_of_atoms": 0.769, "formation_energy_eV_per_atom": -1.161, "structure_is_from": "the Materials Project"}, {"formula": "Rb3Sn2Br7", "space_group": "P2_1/c", "share_of_atoms": 0.231, "formation_energy_eV_per_atom": -1.453, "structure_is_by_analogy": true}], "energy_above_that_mixture_meV_per_atom": 69}, "notes_on_the_results": {"notes": ["Through its 6 Br, each Sn shares edges with 4 Sn. That count leaves out Rb.", "No moments survive from a start with parallel spins.", "The band gap is indirect, from a point near k = (0, 0.57, 0) to the zone-boundary point k = (1, 0, 0). The least direct gap lies at the zone-boundary point k = (1, 0, 0). Here k is in the reciprocal axes of the conventional cell."]}, "run_times": {"relaxation_and_ground_state": ["The learned potential PET-MAD, first guess at the structure, which DFT may not use (13 atoms): 11 s on 4 vCPUs (Intel Xeon).", "r²SCAN+rVV10 single point (13 atoms, 24 k-points, spin-polarised): 12 s on 16 vCPUs (Intel Xeon).", "r²SCAN+rVV10 single point (13 atoms, 16 k-points): 6 s on 4 vCPUs (Intel Xeon 6975P-C).", "r²SCAN+rVV10 relaxation, 2 runs (13 atoms, 24 k-points): 28 s (2 steps) and 51 s (9 steps) on 4 vCPUs (Intel Xeon).", "r²SCAN+rVV10 relaxation (13 atoms, 84 k-points, 2 steps): 11 s on 16 vCPUs (Intel Xeon).", "r²SCAN+rVV10 single point with band energies (13 atoms, 24 k-points, bands at 66 k-points): 7 s on 16 vCPUs (AMD EPYC).", "r²SCAN+rVV10 single point with band energies, 2 runs (13 atoms, 24 k-points): 14 s (bands at 35 k-points) and 21 s (bands at 15 k-points) on 4 vCPUs.", "r²SCAN+rVV10+SOC single point with band energies (13 atoms, 16 k-points, bands at 11 k-points): 3 s on one H100 GPU.", "Together these used 17 vCPU-minutes and 3 s of an H100."]}}